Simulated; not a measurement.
{"material": "amorphous HfAl₂O₅", "defect": "Be in place of Al", "method": "These results are calculated by density functional theory, in the hybrid HSE06 unless a key names another functional. The film is modelled by 6 periodic cells, with no surface, which were chosen from 8 for a low energy and a wide gap. First the learned potential PET-MAD-S 1.6 quenched them from the melt at about 70 K/ps, with springs to keep hot anions from pairing. r²SCAN then aged each by keeping whichever of over 100 local disturbances lowered it, and r²SCAN+rVV10 relaxed it to zero stress. Plain r²SCAN then relaxed its atoms once more. Each site is a random Al atom of a cell. The film only relaxes about the defect, and isn't melted or annealed with it, so an impurity that was there during growth may be bonded otherwise. Our plane-wave PAW DFT code relaxed each charge at fixed volume and spin, first in r²SCAN (500 eV) from distorted starts and from the neighbouring charges' structures, and then in HSE06 (450 eV) from the best of those, at the k-point (¼, ¼, ¼), with Γ too for the band edges. Spin–orbit coupling and zero-point motion are left out. Charged cells have Kumagai and Oba's correction, and vertical levels that of Gake et al., both in our own code, with the film's dielectric constants from perturbation theory in r²SCAN, at Γ in one to three of its cells.", "known_error": "In our tests, mostly on vacancies, H and main-group guests in oxides and nitrides, a site's thermodynamic level in HSE06 moved by 0.05 eV in VASP at the same structures (root mean square), by 0.2 in a cell four times as large, and by 0.2 with 60% more starts, which moved a mean of six sites by 0.1. Most hardly moved, and a few by 1 eV or more. Those starts moved HSE06's vertical levels by 0.4 eV, and formation energies in both HSE06 and r²SCAN by 0.2, apart from two sites in Si₃N₄. Where we compared them, HSE06's gaps of such cells lay from about 1.5 eV under measured ones (SiO₂ and AlN) to about 1 over (Nb₂O₅), so whether a level near an edge is in a real film's gap isn't settled.", "check_against_measurements": "In HSE06, eleven vertical levels in amorphous oxides were 0.9 eV from measured absorption, photoemission and detrapping energies (root mean square), which misses our bar of 0.6, though an absorption also has the attraction that these leave out. The error in a change was 1.2 eV, against 2.1 for predicting none. HSE06's thermodynamic levels in two silicate glasses failed against redox potentials in melts: under 80% of pairs were in order, and changes were worse than predicting none. A melt compensates each charge and these cells don't, and the errors follow the defect's charge, by about 1 eV for each unit.", "definitions": "A level is the Fermi level at which two relaxed charges are equal in energy, whatever barrier lies between them. A vertical level keeps the atoms of its first charge, and has no attraction between electron and hole. Each method's edges are its own highest filled and lowest empty levels of the same cell with nothing added. They can be tail states, and they and the film's own traps can lie on the miscoordinated atoms that a fast quench leaves. U is the level at which a charge gains an electron less that at which it loses one. It is given only at sites where every carrier is on or beside the defect, and the spin on the Be changes in both steps with no bond between anions made or broken, so its mean needn't be the difference of the mean levels. A carrier counts as spread if under about half of it lies in a sphere of 15 atoms' volume. So small a cell can't hold a shallow, hydrogen-like state. A state with no unpaired electron is spin-restricted. Each method has its own state of each charge, which is the lowest that it found, except that one with a spread carrier has to be 0.7 eV lower to count, and one with a carrier trapped elsewhere 0.5 eV. Charges that weren't tried can be lower, as the film itself can trap further carriers. A bond is any contact within 0.45 Å of the covalent radii's sum that no third atom bridges at over 80°. Formation energies have the Fermi level at the method's own valence edge, and exchange atoms with hcp Be and fcc Al. They leave out what the glass itself gained, where undoing the defect shows a gain. If the Be held all the change, its formal valence would be the charge plus 3. An atom's spin or share is that in its Voronoi cell.", "charges_tried": ["0", "−1"], "site": "4 of 6", "place_angstrom": [7.35, 5.9, 5.12], "bonds_of_the_Al_that_was_there_in_r2scan": "O at 1.75, O at 1.75, O at 1.81, O at 1.82 Å", "the_host_cells_atoms_by_number_of_bonds_in_r2scan": {"Al": {"4": 11, "5": 14, "6": 3}, "Hf": {"5": 1, "6": 5, "7": 7, "8": 1}, "O": {"3": 56, "4": 14}}, "structure_before_relaxing_made_from_the_r2scan_host": {"lattice_angstrom": [[10.934, -0.14, -0.253], [-0.141, 10.723, 0.307], [-0.256, 0.307, 10.741]], "positions_angstrom": {"Al1": [0.9, 2.64, 5.91], "Al2": [6.84, 1.38, 4.79], "Al3": [3.0, 7.56, 7.32], "Al4": [10.13, 5.94, 3.9], "Al5": [8.46, 6.09, 8.1], "Al6": [3.9, 10.09, 0.85], "Al7": [1.89, 6.0, 2.63], "Al8": [3.39, 3.3, 1.44], "Al9": [8.33, 7.01, 1.86], "Al10": [2.04, 9.38, 3.43], "Al11": [5.08, 3.22, 9.23], "Al12": [4.95, 5.26, 10.71], "Al13": [5.94, 6.22, 2.27], "Al14": [8.97, 0.22, 1.01], "Al15": [9.82, 8.04, 5.86], "Al16": [10.55, 1.04, 7.69], "Al17": [1.89, 9.73, 9.58], "Al18": [10.2, 8.96, 8.16], "Al19": [4.28, 7.53, 0.59], "Al20": [4.8, 0.83, 2.6], "Al21": [3.01, 4.69, 5.43], "Al22": [5.06, 3.91, 3.64], "Al23": [5.84, 6.25, 7.98], "Al24": [6.7, 0.94, -0.03], "Al25": [0.56, 5.75, 6.93], "Al26": [4.24, 2.04, 6.36], "Al27": [8.37, 3.32, 3.87], "Hf28": [4.0, 7.22, 4.4], "Hf29": [5.2, 9.39, 6.72], "Hf30": [0.33, 3.38, 2.32], "Hf31": [2.12, 2.41, 9.11], "Hf32": [7.44, 0.82, 7.65], "Hf33": [1.56, 6.05, 10.22], "Hf34": [10.25, 0.5, 3.95], "Hf35": [8.27, 3.82, 0.59], "Hf36": [10.69, 8.16, 0.79], "Hf37": [6.69, 8.68, 10.14], "Hf38": [0.94, 0.61, 0.81], "Hf39": [10.09, 3.58, 8.93], "Hf40": [7.44, 9.19, 4.22], "Hf41": [1.86, 10.45, 6.56], "O42": [3.47, 10.21, 2.67], "O43": [1.66, 6.58, 8.1], "O44": [9.22, 10.41, 8.23], "O45": [0.13, 1.85, 9.86], "O46": [1.21, 11.11, 8.51], "O47": [4.93, 4.64, 1.82], "O48": [6.63, 3.05, 3.89], "O49": [6.11, 0.31, 3.58], "O50": [8.25, 7.4, 5.01], "O51": [1.39, 4.44, 6.02], "O52": [7.1, 5.65, 6.84], "O53": [1.16, 10.37, 4.58], "O54": [1.91, 2.19, 1.54], "O55": [6.97, 10.4, 6.09], "O56": [7.01, 7.81, 2.64], "O57": [2.44, 1.8, 5.98], "O58": [3.19, 5.27, 3.77], "O59": [5.22, 0.73, 0.87], "O60": [6.11, 3.84, 10.69], "O61": [9.22, 3.45, 2.39], "O62": [10.06, 10.07, 0.39], "O63": [6.19, 1.78, 9.06], "O64": [8.75, 7.68, 0.3], "O65": [9.27, 7.61, 7.56], "O66": [0.29, 8.8, 9.83], "O67": [1.02, 6.71, 1.07], "O68": [3.43, 6.35, 10.47], "O69": [-0.01, 1.0, 6.14], "O70": [8.74, 4.92, 4.53], "O71": [2.76, 9.15, 8.17], "O72": [6.19, 1.91, 6.39], "O73": [0.29, 9.06, 6.97], "O74": [4.41, 7.23, 2.35], "O75": [7.53, 10.19, 0.2], "O76": [0.53, 2.8, 7.7], "O77": [6.3, 9.81, 8.47], "O78": [2.5, 0.6, 10.35], "O79": [4.18, 0.24, 6.24], "O80": [8.42, 4.79, 9.39], "O81": [3.49, 6.19, 6.14], "O82": [5.21, 9.02, 0.2], "O83": [3.61, 3.36, 10.44], "O84": [7.11, 7.07, 8.9], "O85": [5.04, 4.98, 8.83], "O86": [10.49, 1.15, 1.88], "O87": [10.36, 3.62, 0.23], "O88": [-0.1, 6.77, 5.61], "O89": [3.15, 8.67, 5.77], "O90": [0.32, 2.59, 4.22], "O91": [8.98, 2.14, 7.96], "O92": [8.61, 1.71, 4.59], "O93": [10.08, 5.15, 7.61], "O94": [7.62, 5.42, 1.79], "O95": [0.99, 9.52, 2.05], "O96": [8.11, 1.76, 0.65], "O97": [5.64, 8.34, 5.02], "O98": [4.2, 2.47, 2.83], "O99": [4.32, 3.54, 5.32], "O100": [2.15, 4.62, 1.44], "O101": [9.31, 9.54, 5.07], "O102": [4.77, 7.62, 7.74], "O103": [9.88, 7.18, 2.62], "O104": [5.92, 6.62, 0.36], "O105": [5.86, 5.68, 4.08], "O106": [2.15, 7.62, 3.52], "O107": [1.23, 4.25, 9.55], "O108": [3.85, 2.57, 8.04], "O109": [8.52, 10.3, 2.91], "O110": [0.46, 5.19, 3.32], "O111": [2.63, 8.92, 11.02], "Be112": [7.35, 5.9, 5.12]}}, "gap_in_hse06_ev": 5.54, "gap_in_r2scan_ev": 4.41, "levels": [{"charges": "0/−1", "above_valence_edge_in_hse06_ev": 0.69, "below_conduction_edge_in_hse06_ev": 4.85, "above_valence_edge_in_r2scan_ev": 0.26, "notes_on_hse06": ["Here the spin changes on the atoms beside the Be, and hardly on the Be itself."]}], "vertical_levels": [{"from_charge": "0", "to_charge": "−1", "above_valence_edge_in_hse06_ev": 2.53, "below_conduction_edge_in_hse06_ev": 3.01}], "states_in_hse06": [{"charge": "0", "unpaired_electrons": 1, "carriers": "on or beside the defect", "lowest_of_the_charges_tried_at_fermi_levels": "below 0.69 eV", "formation_energy_in_r2scan_ev": 3.55, "bonds_of_the_added_Be": "O at 1.62, O at 1.68, O at 1.69, O at 1.79 Å", "atoms_with_most_spin": [{"atom": "O50", "spin": 0.8, "from_the_added_atom_angstrom": 1.7, "bonds": "Be at 1.68, Al at 2.09, Hf at 2.26 Å"}], "other_minima": [{"uncorrected_energy_over_this_in_hse06_ev": -0.31, "unpaired_electrons": 1, "carriers": "some trapped elsewhere in the film"}, {"uncorrected_energy_over_this_in_hse06_ev": -0.11, "unpaired_electrons": 1, "carriers": "some trapped elsewhere in the film"}], "unpaired_electrons_tried_in_either_method": [1], "starts": {"HSE06": 4, "r²SCAN": 9}, "largest_force_ev_per_angstrom": 0.026, "relaxed_positions_of_atoms_that_moved_over_0.15_angstrom": {"O50": [8.05, 7.34, 5.14], "O101": [9.29, 9.43, 4.97]}}, {"charge": "−1", "unpaired_electrons": 0, "lowest_of_the_charges_tried_at_fermi_levels": "above 0.69 eV", "formation_energy_in_r2scan_ev": 3.82, "correction_included_in_hse06_ev": 0.21, "bonds_of_the_added_Be": "O at 1.56, O at 1.56, O at 1.60 Å", "unpaired_electrons_tried_in_either_method": [0], "starts": {"HSE06": 2, "r²SCAN": 7}, "largest_force_ev_per_angstrom": 0.016, "relaxed_positions_of_atoms_that_moved_over_0.15_angstrom": {"O105": [5.67, 5.68, 4.0], "Be112": [7.77, 5.94, 5.37]}}]}